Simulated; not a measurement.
{"material": "amorphous Si₈₂Al₁₁B₇ oxynitride with 10% N", "family": "silicate glasses and oxynitrides", "design": {"base": "Si", "second": "B", "second_percent": 7, "third": "Al", "third_percent": 11, "fourth": null, "fourth_percent": 0, "nitrogen": 10}, "nominal_atomic_percent": {"Al": 3.9, "B": 2.48, "N": 6.45, "O": 58.07, "Si": 29.09}, "method": "One cell of this glass, which learned potentials quenched from the melt and DFT then relaxed. One cell's values scatter about the glass's. Springs kept the hot anions from pairing. So fast a quench leaves more disorder than a real glass has, and the composition may really crystallise or unmix. VASP then calculated the cells in r²SCAN+rVV10 at one k-point, without spin. A cell counts as relaxed if no force is over 0.15 eV/Å. A learned potential proposes how the ions follow a strain or a field, and directions in which it slides are pinned. That can leave one cell's modulus a fifth too high. The moduli are Voigt's averages, an upper bound. Neighbours are counted within 1.32 times the cation's usual distance to its three nearest anions, and their means are over the cations. The mean bond length averages each kind of bond's median. The formation energy is from the elements' crystals and molecules, whose runs had their own cutoff and k-meshes, with no correction. The electrons' responses are plain r²SCAN's. The spectrum is of independent electrons on a finer mesh, with the empty bands raised by HSE06's shift. Tauc's line is fitted where α is 30,000 to 200,000 per cm, and no gap is given where it ends well below the cells' lowest transitions. The index is at 633 nm, from ε∞ in a finite field, with that spectrum's dispersion.", "check_against_measurements": {"summary": "Against measurements on dense films and bulk glasses of oxides and oxynitrides, this method's mean error, and its root-mean-square error in a change, were: density 1% low and 5% (45 cases); Young's modulus 18% low and 21% (29 cases); index 1% high and 3% (34 cases); dielectric constant κ 3% low and 37% (76 cases); Tauc gap 13% low and 23% (31 cases, and 1 with no value). Over amorphous materials of all sorts, they were 1% high and 2% for 50 bond lengths, and 1% high and 13% for 53 coordination numbers. No formation energy or thermal conductivity was compared.", "properties": {"density": {"bar": "met", "least_change_taken_as_resolved": "12%"}, "Young's modulus": {"bar": "missed, with an error in a change of 21% (23% among films), against a bar of 11% and 64% for predicting no change", "least_change_taken_as_resolved": "26%"}, "refractive index": {"bar": "missed, with an error in a change of 4.1% among films, against a bar of 3.5% and 19% for predicting no change", "least_change_taken_as_resolved": "7%"}, "dielectric constant κ": {"bar": "missed, with an error in a change of 37% (45% among films), against a bar of 15% and 90% for predicting no change", "least_change_taken_as_resolved": "57%"}, "Tauc gap": {"bar": "missed, with an error in a change of 23%, against a bar of 9% and 39% for predicting no change", "least_change_taken_as_resolved": "26%"}, "mean bond length": {"bar": "missed, with an error in a change of 2.7% among films, against a bar of 2% and 22% for predicting no change", "least_change_taken_as_resolved": "4%"}, "mean coordination number": {"bar": "missed, with an error in a change of 13% (15% among films), against a bar of 10% and 69% for predicting no change", "least_change_taken_as_resolved": "17%"}}}, "caution": "Some of these results are doubtful; see the notes after them.", "atoms_in_the_cell": {"Al": 4, "B": 3, "N": 7, "O": 60, "Si": 30}, "density_g_per_cm3": 2.163, "youngs_modulus_gpa": 74.87, "mean_coordination": 3.919, "mean_bond_length_angstrom": 1.627, "formation_energy_ev_per_atom": -2.7, "bulk_modulus_gpa": 39.837, "shear_modulus_gpa": 31.544, "failures": [], "structure_from_the_learned_potential": {"cubic_cell_side_angstrom": 11.596, "positions_angstrom": {"Al": [[1.491, 2.373, 1.896], [2.35, 2.234, 4.468], [1.07, 7.26, 4.555], [4.811, 1.287, 6.053]], "B": [[1.779, 4.935, 3.152], [3.81, 1.783, 0.119], [2.172, 2.113, 10.552]], "N": [[3.707, 10.277, 2.798], [11.122, 3.554, 8.014], [6.092, 4.566, 7.093], [8.767, 3.051, 1.528], [3.427, 1.555, 10.247], [8.26, 3.037, 8.03], [7.216, 9.544, 9.204]], "O": [[2.24, 7.637, 6.093], [6.58, 7.01, 8.266], [0.689, 8.717, 8.056], [11.418, 2.071, 1.814], [2.144, 5.531, 1.965], [3.731, 2.399, 5.38], [7.998, 2.984, 4.114], [11.136, 4.489, 1.08], [6.399, 10.123, 3.592], [4.116, 0.454, 7.78], [6.359, 1.867, 6.427], [9.164, 4.932, 11.118], [2.285, 2.396, 0.358], [2.457, 1.224, 2.937], [3.959, 0.619, 0.929], [5.124, 7.948, 10.253], [6.133, 2.915, 2.388], [3.516, 6.212, 11.421], [2.435, 10.33, 9.096], [1.355, 5.62, 4.205], [9.985, 1.548, 4.792], [4.763, 6.902, 6.453], [1.036, 2.425, 9.928], [0.804, 6.095, 7.79], [1.729, 8.409, 3.478], [3.847, 7.548, 2.116], [8.381, 9.992, 1.923], [4.676, 2.853, 0.288], [11.445, 9.17, 1.559], [0.558, 9.008, 10.657], [11.434, 7.548, 5.727], [1.05, 1.566, 5.353], [1.876, 3.543, 3.222], [10.442, 3.797, 3.502], [5.588, 0.041, 9.962], [7.574, 0.771, 2.695], [4.285, 5.889, 8.835], [9.557, 4.077, 5.872], [0.006, 5.297, 10.135], [0.489, 0.934, 7.88], [2.054, 10.989, 6.518], [4.723, 11.367, 5.203], [7.859, 11.208, 11.28], [4.198, 8.74, 4.593], [9.772, 5.554, 8.08], [9.567, 9.142, 11.305], [11.096, 11.09, 5.886], [2.584, 7.755, 9.569], [10.844, 6.96, 0.308], [6.743, 4.462, 0.346], [7.981, 2.543, 10.636], [4.701, 5.048, 1.862], [3.974, 9.365, 7.19], [5.61, 2.44, 8.779], [10.164, 1.615, 9.54], [1.474, 11.16, 1.355], [10.344, 11.361, 0.804], [11.226, 11.209, 3.305], [7.893, 0.53, 8.87], [8.855, 10.8, 4.395]], "Si": [[8.173, 3.755, 0.066], [7.12, 11.061, 9.817], [2.937, 11.564, 1.973], [9.006, 10.457, 0.492], [3.562, 6.087, 1.419], [3.882, 6.904, 10.009], [9.504, 4.025, 7.473], [11.011, 8.54, 0.125], [11.308, 5.164, 8.551], [11.511, 2.119, 8.806], [9.515, 3.089, 4.631], [10.673, 5.43, 11.449], [5.468, 5.925, 7.642], [6.359, 8.231, 9.247], [0.76, 0.393, 6.39], [11.523, 10.792, 1.782], [1.563, 8.978, 9.411], [4.889, 10.325, 4.064], [3.134, 10.699, 7.669], [5.53, 3.819, 1.205], [10.275, 11.571, 4.578], [3.229, 8.667, 3.082], [4.723, 1.192, 9.233], [8.589, 1.917, 9.271], [7.803, 10.84, 3.164], [10.406, 3.312, 1.955], [7.62, 2.394, 2.674], [0.774, 7.503, 7.021], [3.824, 8.124, 6.168], [6.548, 3.061, 7.512]]}}, "structure_relaxed_by_dft": {"cubic_cell_side_angstrom": 11.614, "positions_angstrom": {"Al": [[1.496, 2.384, 1.906], [2.361, 2.232, 4.477], [1.067, 7.284, 4.561], [4.822, 1.287, 6.075]], "B": [[1.792, 4.942, 3.161], [3.816, 1.78, 0.117], [2.174, 2.12, 10.568]], "N": [[3.713, 10.296, 2.812], [11.137, 3.557, 8.034], [6.106, 4.578, 7.101], [8.782, 3.061, 1.526], [3.428, 1.562, 10.259], [8.271, 3.041, 8.047], [7.224, 9.566, 9.227]], "O": [[2.25, 7.653, 6.106], [6.578, 7.023, 8.294], [0.691, 8.728, 8.07], [11.441, 2.079, 1.818], [2.158, 5.517, 1.959], [3.738, 2.396, 5.403], [8.018, 2.987, 4.113], [11.153, 4.498, 1.076], [6.408, 10.147, 3.611], [4.12, 0.452, 7.796], [6.372, 1.866, 6.446], [9.185, 4.919, 11.12], [2.282, 2.391, 0.364], [2.467, 1.229, 2.942], [3.958, 0.611, 0.925], [5.122, 7.97, 10.261], [6.149, 2.92, 2.377], [3.512, 6.242, 11.439], [2.434, 10.347, 9.114], [1.384, 5.648, 4.208], [10.013, 1.549, 4.786], [4.77, 6.92, 6.484], [1.039, 2.428, 9.94], [0.807, 6.103, 7.795], [1.73, 8.436, 3.489], [3.846, 7.554, 2.135], [8.394, 10.018, 1.924], [4.674, 2.858, 0.292], [11.454, 9.177, 1.563], [0.568, 9.012, 10.682], [11.454, 7.572, 5.735], [1.062, 1.555, 5.358], [1.88, 3.545, 3.238], [10.456, 3.804, 3.504], [5.593, 0.053, 9.983], [7.588, 0.775, 2.704], [4.301, 5.89, 8.861], [9.567, 4.062, 5.886], [0.006, 5.309, 10.141], [0.493, 0.938, 7.889], [2.057, 11.0, 6.533], [4.72, 11.388, 5.219], [7.876, 11.236, 11.293], [4.2, 8.757, 4.609], [9.792, 5.562, 8.083], [9.586, 9.17, 11.32], [11.113, 11.108, 5.897], [2.594, 7.768, 9.563], [10.838, 6.969, 0.296], [6.755, 4.458, 0.327], [7.993, 2.531, 10.651], [4.719, 5.064, 1.845], [3.981, 9.386, 7.206], [5.608, 2.453, 8.787], [10.178, 1.61, 9.543], [1.476, 11.163, 1.371], [10.365, 11.382, 0.811], [11.245, 11.217, 3.314], [7.893, 0.533, 8.881], [8.871, 10.817, 4.4]], "Si": [[8.188, 3.75, 0.057], [7.125, 11.085, 9.836], [2.941, 11.58, 1.978], [9.021, 10.483, 0.491], [3.567, 6.097, 1.42], [3.884, 6.916, 10.022], [9.515, 4.028, 7.488], [11.024, 8.549, 0.124], [11.328, 5.17, 8.555], [11.531, 2.121, 8.821], [9.537, 3.088, 4.634], [10.689, 5.435, 11.457], [5.479, 5.931, 7.661], [6.373, 8.252, 9.27], [0.763, 0.388, 6.401], [11.54, 10.8, 1.79], [1.563, 8.99, 9.425], [4.896, 10.347, 4.079], [3.136, 10.715, 7.687], [5.541, 3.826, 1.195], [10.293, 11.584, 4.587], [3.231, 8.687, 3.091], [4.727, 1.202, 9.249], [8.6, 1.914, 9.28], [7.814, 10.859, 3.172], [10.425, 3.319, 1.954], [7.637, 2.399, 2.671], [0.772, 7.516, 7.03], [3.833, 8.14, 6.187], [6.556, 3.074, 7.522]]}}, "notes_on_the_results": {"known_limit": "Over the 6 cells of amorphous Si₈₂Al₁₁B₇ oxynitride with 10% N, 2 of the 15 B atoms have only two neighbours. The learned potential's fast quench often leaves such atoms, so boron's coordination here, and the properties that depend on it, needn't be a real glass's."}, "run_times": ["melt and quench on the learned potential PET-MAD-S 1.6 (with VASP's single points, to correct its pressure), 6 runs (99 to 104 atoms): 4,128 to 4,385 s each on 4 vCPUs (AMD EPYC).", "r²SCAN+rVV10 relaxation in VASP, 6 runs (99 to 104 atoms): 273 to 668 s each on 16 vCPUs (AMD EPYC, Intel Xeon).", "r²SCAN response to a field in VASP, 4 runs (99 to 101 atoms): 1,029 to 1,500 s each on 16 vCPUs (AMD EPYC, Intel Xeon).", "r²SCAN response to a field in VASP (again, by damped steps, as the Born charges had missed their sum rule), 3 runs (99 to 101 atoms): 724 to 1,250 s each on 16 vCPUs (AMD EPYC).", "r²SCAN+rVV10 force constants in VASP, 4 runs (99 to 101 atoms): 264 to 711 s each on 16 vCPUs (AMD EPYC, Intel Xeon).", "r²SCAN+rVV10 elastic constants in VASP, 6 runs (99 to 104 atoms): 718 to 1,244 s each on 16 vCPUs (AMD EPYC, Intel Xeon).", "HSE06 levels in VASP, 4 runs (99 to 101 atoms): 86 to 161 s each on 16 vCPUs (AMD EPYC).", "r²SCAN optical spectrum in VASP, 4 runs (99 to 101 atoms): 448 to 598 s each on 16 vCPUs (AMD EPYC, Intel Xeon)."]}